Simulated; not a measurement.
{"formula": "TlBaSCl", "space_group": "R3m", "property": "one free layer's structure and bands, and the energy to peel it off the crystal", "method": {"name": "r²SCAN+rVV10", "program": "dft", "known_error": "In our tests its exfoliation energies lay within the wide scatter of measurements for three crystals and 35% under the one measurement for a fourth, the gaps of 11 monolayers were on average a fifth narrower than tunnelling spectra give on a substrate (which itself narrows them), and the ionisation energies of three dichalcogenides were within 0.15 eV of the usual values on a substrate, so that with the narrow gaps their affinities came out 0.4 to 0.6 eV too large, while wide-gap BN's ionisation energy was 1.5 eV too small."}, "notes": ["A layer's two faces differ, and the crystal's layers all point one way, so the free layer's energy includes that of the field across it, which the crystal lacks.", "The layer is polar, so its ionisation energies and affinities are for its lower face and then its upper one, by the heights in its structure.", "The layer's values leave out spin–orbit coupling, which can narrow a gap by up to about 1 eV, and move its edges, where they have Tl states.", "The layer was relaxed with about 14 Å of vacuum between its images, keeping its symmetry, and wasn't tested for distortions or unstable vibrations. Its cell is converged to about 0.3% by its stress, with any steps made between relaxations in fixed cells.", "The space group and the ground state are the bulk crystal's, as are the sizes of the errors in the later notes, though their warnings about the method hold for the layer too.", "The remaining notes are on the crystal's structure and ground state.", "Without spin–orbit coupling, the gap in r²SCAN+rVV10 of a halide of Tl or Pb is typically about 10% too narrow.", "With spin–orbit coupling a gap in r²SCAN+rVV10 is usually too narrow, so it needn't be nearer the real one than the gap without."], "caution": "Some of these results are doubtful; see the notes after them.", "values": {"exfoliation_energy_meV_per_Å2": 19.3, "exfoliation_energy_meV_per_atom": 84, "exfoliation_energy_without_relaxing_the_layer_meV_per_Å2": 24.1, "exfoliation_energy_from_a_better_stacking_meV_per_Å2": 20.3, "layer_band_gap_eV": 3.0, "layer_gap_is_direct": null, "layer_least_direct_gap_eV": 3.03, "layer_least_direct_gap_at": "Γ", "layer_ionisation_energy_eV": [6.83, 5.12], "layer_electron_affinity_eV": [3.83, 2.11], "layer_step_in_vacuum_level_eV": 1.72, "layer_magnetic_order": "none", "layer_thickness_between_outermost_nuclei_Å": 4.96, "layer_strain_when_freed_percent": 0.0, "layer_spacing_in_the_crystal_Å": 7.67, "shortest_contact_between_layers_Å": 3.65}, "structure": {"free_layer": {"layer_group_in_its_standard_setting": "p3m1", "cell": {"a": 4.478, "b": 4.478, "gamma": 120.0}, "columns": ["element", "x", "y", "height_Å"], "atoms": [["Tl", 0.0, 0.0, 2.478], ["Ba", 0.3333, 0.6667, -0.919], ["S", 0.6667, 0.3333, 0.906], ["Cl", 0.0, 0.0, -2.478]], "relaxed_in": "r²SCAN+rVV10"}, "bulk_crystal": {"cell": {"a": 4.478, "c": 23.009}, "sites": [["Tl", "3a", 0, 0, 0], ["Ba", "3a", 0, 0, 0.1861], ["S", "3a", 0, 0, 0.5933], ["Cl", "3a", 0, 0, 0.7784]], "relaxed_in": "r²SCAN+rVV10", "starting_structure": "a calculated one from the Alexandria database"}}, "ground_state": {"method": "r²SCAN+rVV10", "program": "dft", "energy_above_hull_meV_per_atom": 80, "magnetic_order": "none"}, "notes_on_the_results": {"notes": ["By an estimate from runs of rigid layers, the crystal would gain 1.1 meV/Å² by sliding its layers to another stacking.", "The layer's gap comes out indirect, with its valence top at a point 0.2 of the way from Γ to K and its conduction bottom at Γ, but by under 0.1 eV, too little for the method to settle.", "The layer's gap in HSE06 isn't given, since that is set up only for a layer with a gap of its own whose two faces' vacuum levels differ by under 0.5 eV.", "In the DFT code's r²SCAN+rVV10, with no dipole correction, the layer's gap is 2.92 eV with spin–orbit coupling and 3.06 eV without. Without the dipole correction, the field of the layer's images can move both these results, so neither can be set against the 3.00 eV that it has with that correction.", "The gap with spin–orbit coupling isn't given as a value, since its run lacks a dipole correction.", "The shortest contact between the crystal's layers is Tl–Cl, which may be partly a chemical bond, unlike those in the van der Waals crystals of our tests."]}, "run_times": {"this_property": ["r²SCAN+rVV10 single point, 8 runs (4 atoms): from 3 s to 13 s (both of those: 100 k-points) on 4 vCPUs, summing to 60 s.", "r²SCAN+rVV10 relaxation in a fixed cell (4 atoms, 25 k-points, cell with vacuum, 6 steps): 23 s on 4 vCPUs (Intel Xeon).", "r²SCAN+rVV10 single point with band energies, 4 runs (4 atoms, 25 k-points, cell with vacuum): from 15 s (bands at 19 k-points) to 25 s (bands at 50 k-points) on 4 vCPUs (Intel Xeon), summing to 82 s.", "r²SCAN+rVV10+SOC single point with band energies (4 atoms, 25 k-points, bands at 10 k-points, cell with vacuum): 32 s on 4 vCPUs (Intel Xeon).", "r²SCAN+rVV10+SOC single point with band energies (4 atoms, 25 k-points, with a search for the band edges over many further k-points, cell with vacuum): 8 s on 16 vCPUs (Intel Xeon).", "Together these used 15 vCPU-minutes."]}}